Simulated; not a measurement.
{"film": "amorphous InGaZnO₄ (cooled at 270 K/ps)", "defect": "one H in an oxygen vacancy", "method": "Plane-wave PAW DFT in VASP 6.6.1, with the potentials In_d, Ga_d_GW, Zn, O and H, at 450 eV, in a periodic amorphous cell of about 72 metal atoms, made self-consistent at the one k-point (¼, ¼, ¼). Each run begins with a rough one in PBEsol, which in a charged cell gives a BRMIX warning, as it starts from neutral atoms. Every run is a single point at a structure that r²SCAN relaxed in our DFT code, in a cell that a learned potential had quenched. A defect's structure is a minimum from a search about one site. It needn't be the lowest there, nor its charge the stable one. The cell has one defect for about 100 O, and a uniform background cancels any charge. Its O are matched to the perfect film's by the least movement, which also names any vacant site, and a distance from the defect is from the nearest of that site and its H. r²SCAN and LAK are meta-GGAs, and HSE06 is a screened hybrid. A quadrupole coupling, as NMR sees it, is C_Q = eQV_zz/h, where V_zz is the largest principal value in size of the electric field gradient at the nucleus, with the atoms at rest and no spin. η is that tensor's asymmetry, from 0 to 1, and near 1 the sign of C_Q means little. Q is 2.85783 for ²H, −25.58 for ¹⁷O, 772 for ¹¹⁵In, 107 for ⁷¹Ga and 122 for ⁶⁷Zn, in mb (Pyykkö, Mol. Phys. 116, 1328, 2018), the last good to 8%. The cores are frozen, so their polarisation is left out. The atoms described are any H, any hydroxyl's O, the nearest metal to any H on metal and, where electrons are trapped, the nearby metal or pair of metals whose spheres gain most s electrons in r²SCAN. Beside an H, those must also match the metals that hold the electrons in our DFT code. If that leaves no O or no metal, the most changed one is added, which is that within 4 Å whose 1s level the defect moves most, up or down. In, Ga and Zn count as bonded to O within 2.65, 2.35 and 2.5 Å, and to H within 2.45, 2.2 and 2.25, and H to O within 1.3.", "film's_making": "The film is modelled by 8 cubic, periodic and stoichiometric cells of 168 atoms, with no surface and no hydrogen of their own. A learned potential cooled each from a melt, at 270 K/ps from 1,900 to 700 K, at no pressure. r²SCAN relaxed the cells to zero pressure, though a cube keeps a shear stress of about 1 GPa, and aged them: it put a vacancy (neutral, and +2) or a proton at each O, or a hydride beside each metal atom, relaxed, undid that and relaxed again, and kept any form that was over 0.04 eV lower with no O–O or metal–metal bond. A wider search can still find lower ones. A sputtered or ALD film isn't made so, and its structure may differ.", "known_errors": "Against PySCF's r²SCAN with all electrons in 11 small molecules, the gradients at In, Ga and Zn were on average 10 to 12% too small with the usual potentials, and 2 to 4% with semicore ones, which free the next s and p shells. With either they were about 4% too small at O, and 3% too large at H. In four cells of amorphous InGaZnO₄, semicore potentials raised In's by 10%, Ga's by 9% and Zn's by 4%. No value here is corrected for that. In five defects' cells with the usual potentials, a cutoff of 600 eV or four k-points moved an element's in r²SCAN by under 1% on average. No larger cell was tried, and no second code has repeated a film.", "lab_check": "Against seven measured couplings of Zn, Ga and O in crystalline oxides and hydroxides, r²SCAN's median miss was 20%, which misses our bar of 15%, LAK's 20% and HSE06's 18%. r²SCAN's were 20 to 26% too small at three Ga, 43% at the one Zn, and up to 17% too large at three O. With semicore potentials, which we tried afterwards, its median miss was 18%. We found none at In or H, or in a film.", "series": "Quadrupole couplings: single H atoms in oxygen vacancies in amorphous InGaZnO₄ (cooled at 270 K/ps)", "cell": {"name": "cell 2, site 133, from a later search", "atoms_with_no_defect": "In24 Ga24 Zn24 O96", "side_Å": 13.05, "film's_density_g/cm³": 5.75}, "charge": "−1", "hydrogen_is": "H on metal", "metals_about_the_vacant_site_in_the_perfect_film": "InGaZn2", "atoms_within_4_Å_of_the_defect_or_described_below,_by_their_numbers_in_this_cell,_xyz_in_Å": "the vacant site: 0.38 0.75 -1.36; H 167: 0.00 0.00 0.00; Ga 46: -0.57 0.12 -2.62; Zn 51: -0.37 1.59 0.48; Zn 56: 1.21 -0.90 -0.85; In 1: 1.03 2.38 -2.53; Zn 61: 0.79 -0.56 1.99; O 114: 0.37 3.15 -0.52; O 81: 1.11 1.44 1.85; O 127: -0.37 -1.73 -1.93; O 165: 2.10 -1.47 0.82; O 142: 2.57 -0.72 -2.12; O 77: -2.25 1.58 0.82; O 115: -1.09 -0.61 2.59; O 85: -2.29 0.77 -2.67; Zn 60: -2.62 -0.42 1.41; O 90: -2.27 -2.04 0.45; O 118: -0.02 -0.77 -4.25; Zn 57: 3.73 0.77 -1.72; O 98: 2.84 1.71 -3.46; In 15: 2.16 -0.27 -4.11; O 140: -0.37 2.68 -4.25; In 23: 2.17 3.14 0.86; O 73: 3.67 2.33 -0.50; Zn 64: 2.04 -3.27 0.27; In 22: -3.41 1.64 -1.03; Zn 50: -1.27 -3.33 1.60; In 2: -1.45 -3.52 -1.12; O 97: 0.14 -3.96 0.34; O 156: -2.44 3.42 -2.20", "about_this_form": ["Its H is bonded as at charge +1, and metals nearby trap the two further electrons. Except in Ga-rich films with no In, such forms nearly always lie over their site's form at +1 in HSE06, even with the Fermi level at the conduction edge."], "nuclei": [{"nucleus": "²H of atom 167", "is": "an H on metal", "neighbours_(and_how_many_O_each_metal_has)": "Zn at 1.70 Å (3 O), Zn at 1.73 Å (3 O), Zn at 2.21 Å (4 O); nearest O at 2.60 and 2.62 Å", "C_Q_MHz": {"r²SCAN": 0.062, "LAK": 0.064, "HSE06": 0.065}, "η": {"r²SCAN": 0.05, "LAK": 0.06, "HSE06": 0.06}}, {"nucleus": "¹⁷O of atom 165", "is": "the most changed O within 4 Å", "neighbours_(and_how_many_O_each_metal_has)": "Zn at 1.88 Å (4 O), Zn at 1.97 Å (3 O), Zn at 1.98 Å (4 O), Zn at 2.05 Å (4 O)", "from_the_defect_Å": 2.69, "in_the_perfect_film": "Zn at 1.91 Å (4 O), Zn at 1.92 Å (4 O), Zn at 1.97 Å (4 O), Zn at 2.08 Å (4 O)", "moved_from_there_Å": 0.12, "in_the_perfect_film_in_r²SCAN": {"C_Q_MHz": 2.89, "η": 0.47}, "C_Q_MHz": {"r²SCAN": 3.17, "LAK": 3.0, "HSE06": 3.32}, "η": {"r²SCAN": 0.17, "LAK": 0.14, "HSE06": 0.17}}, {"nucleus": "⁶⁷Zn of atom 51", "is": "the nearest metal to an H on metal", "neighbours": "O at 1.91, 1.99 and 2.03 Å; H at 1.70 Å; nearest metal Zn at 2.87 Å", "from_the_defect_Å": 1.7, "in_the_perfect_film": "O at 1.90, 1.98, 2.02 and 2.05 Å; nearest metal In at 2.98 Å", "moved_from_there_Å": 0.25, "in_the_perfect_film_in_r²SCAN": {"C_Q_MHz": -19.5, "η": 0.67}, "C_Q_MHz": {"r²SCAN": 20.4, "LAK": 20.9, "HSE06": 20.7}, "η": {"r²SCAN": 0.54, "LAK": 0.51, "HSE06": 0.56}}, {"nucleus": "¹¹⁵In of atom 1", "is": "a metal with a share of the trapped electrons", "neighbours": "O at 2.14, 2.24, 2.25 and 2.29 Å; nearest metal Ga at 2.77 Å", "from_the_defect_Å": 2.11, "in_the_perfect_film": "O at 2.09, 2.15, 2.18, 2.24, 2.26 and 2.59 Å; nearest metal Zn at 2.99 Å", "moved_from_there_Å": 0.33, "s_electrons_gained_in_r²SCAN": 0.11, "in_the_perfect_film_in_r²SCAN": {"C_Q_MHz": -239, "η": 0.94}, "C_Q_MHz": {"r²SCAN": 224, "LAK": 227, "HSE06": 239}, "η": {"r²SCAN": 0.62, "LAK": 0.66, "HSE06": 0.66}}, {"nucleus": "⁷¹Ga of atom 46", "is": "a metal with a share of the trapped electrons", "neighbours": "O at 1.84, 1.93 and 1.98 Å; nearest metal Zn at 2.71 Å", "from_the_defect_Å": 1.69, "in_the_perfect_film": "O at 1.79, 1.87, 1.89 and 1.89 Å; nearest metal Zn at 2.79 Å", "moved_from_there_Å": 0.39, "s_electrons_gained_in_r²SCAN": 0.09, "in_the_perfect_film_in_r²SCAN": {"C_Q_MHz": 23.5, "η": 0.92}, "C_Q_MHz": {"r²SCAN": 21.5, "LAK": 22.8, "HSE06": 22.4}, "η": {"r²SCAN": 0.27, "LAK": 0.3, "HSE06": 0.27}}], "other_atoms_within_4_Å": {"columns": "the atom (and its neighbours), its distance from the defect in Å, C_Q in MHz in the perfect film in r²SCAN, the same here in r²SCAN, LAK and HSE06, and η here in r²SCAN", "rows": ["Zn 56 (3 O and 1 H, was 4 O) 1.73 25.8 31.2 31.9 32.0 0.54", "Zn 61 (4 O and 1 H, was 4 O) 2.21 20.5 20.0 20.3 20.4 0.23", "O 114 (In3Zn) 2.54 2.76 -2.35 -2.25 -2.59 0.34", "O 81 (InGaZn2) 2.60 3.12 2.32 2.09 2.51 0.89", "O 127 (InGa2Zn) 2.62 1.78 -2.85 -2.64 -2.99 0.47", "O 142 (InZn2) 2.75 1.73 2.84 2.61 3.00 0.82", "O 77 (InGaZn2) 2.87 2.81 3.25 3.08 3.36 0.73", "O 115 (GaZn2) 2.88 3.52 3.64 3.41 3.78 0.69", "O 85 (InGaZn) 2.97 -4.05 3.95 3.69 4.09 0.77", "Zn 60 (4 O) 3.00 23.2 24.8 25.4 25.5 0.78", "O 90 (InGaZn2) 3.09 3.57 3.94 3.69 4.08 0.60", "O 118 (In2Ga2) 3.29 2.84 2.57 2.41 2.63 0.71", "Zn 57 (5 O) 3.38 -21.7 -16.3 -16.7 -17.2 0.90", "O 98 (In2Zn2) 3.38 3.20 2.10 2.00 2.16 0.47", "In 15 (5 O, was 6 O) 3.43 -270 -256 -256 -271 0.39", "O 140 (In3Ga, was In2Ga) 3.56 4.29 3.20 3.08 3.29 0.37", "In 23 (6 O) 3.73 115 -121 -120 -128 0.86", "O 73 (InGaZn2, was In2Zn2) 3.76 4.35 2.27 2.19 2.31 0.51", "Zn 64 (4 O) 3.86 24.7 25.4 25.8 26.0 0.83", "In 22 (6 O) 3.90 -144 -149 -148 -157 0.63", "Zn 50 (4 O) 3.91 25.8 24.3 24.8 -24.9 0.96", "In 2 (6 O) 3.97 -240 -219 -215 -233 0.82", "O 97 (InGaZn2) 3.97 -2.37 -2.60 -2.51 -2.75 0.31", "O 156 (In2GaZn) 3.98 2.57 2.85 2.69 2.96 0.94"]}, "run_times": ["r²SCAN ground state, with core levels and field gradients, in VASP, 2 runs (168 atoms): 600 to 799 s each on 16 vCPUs (AMD EPYC, Intel Xeon).", "LAK ground state, with core levels and field gradients, in VASP (168 atoms): 788 s on 16 vCPUs (Intel Xeon).", "HSE06 ground state, with core levels and field gradients, in VASP (168 atoms): 3,287 s on 16 vCPUs (AMD EPYC)."]}